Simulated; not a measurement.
{"formula": "Ag2PbP2O7", "space_group": "P-1", "property": "Bader charges", "method": {"name": "r²SCAN, with Bader's analysis of the density", "program": "our DFT code", "known_error": "In our tests on over 100 crystals, our DFT code's and VASP's mean charges of an element differed by 0.01 e in the median, and by about 0.3 e at most, in perchlorates, where our DFT code's match a calculation with all the electrons."}, "notes": ["Sites are numbered by element in the order of the structure's list, and are given only where an element's atoms differ by 0.05 e or more.", "A Bader charge is not an oxidation state: in a salt it's usually smaller, and in an alloy it also counts how the atoms share the space.", "Our own script averages the atoms' charges, and gives any maximum of the density on a bond between two like atoms of a non-metal or metalloid to those atoms.", "The values leave out spin–orbit coupling.", "The remaining notes are on the crystal's structure and ground state.", "r²SCAN puts Cu's and Ag's filled d levels too high, so such a compound's gap is typically 0.8 to 1.5 eV too narrow, and can close."], "structure": {"cell": {"a": 5.333, "b": 6.976, "c": 10.257, "alpha": 106.1, "beta": 91.84, "gamma": 112.56}, "sites": [["Ag", "2i", 0.0915, 0.2752, 0.0301], ["Ag", "2i", 0.3246, 0.5717, 0.8191], ["Pb", "2i", 0.1455, 0.1395, 0.3696], ["P", "2i", 0.2791, 0.6623, 0.3626], ["P", "2i", 0.5068, 0.8858, 0.1645], ["O", "2i", 0.0308, 0.7131, 0.3392], ["O", "2i", 0.2366, 0.431, 0.274], ["O", "2i", 0.1956, 0.0307, 0.8602], ["O", "2i", 0.3124, 0.6776, 0.0548], ["O", "2i", 0.3827, 0.7087, 0.5112], ["O", "2i", 0.3986, 0.0647, 0.1944], ["O", "2i", 0.473, 0.1743, 0.6944]], "relaxed_in": "r²SCAN", "starting_structure": "a measured one from the Crystallography Open Database"}, "values": {"mean_charges_e": {"Ag": 0.71, "Pb": 1.52, "P": 3.85, "O": -1.52}, "charges_of_unlike_sites_e": {"O1": -1.51, "O2": -1.49, "O3": -1.5, "O4": -1.5, "O5": -1.54, "O6": -1.5, "O7": -1.61}, "mean_basin_volumes_Å3": {"Ag": 18.7, "Pb": 22.4, "P": 2.9, "O": 14.5}}, "ground_state": {"method": "r²SCAN", "program": "our DFT code", "energy_above_hull_meV_per_atom": 4, "magnetic_order": "none"}, "run_times": {"this_property": ["Our DFT code, r²SCAN single point with Bader charges (24 atoms, 140 k-points): 27 s on 16 vCPUs (AMD EPYC)."]}}